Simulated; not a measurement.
{"formula": "Rb2Sr(SeO4)2", "space_group": "R-3m", "property": "Seebeck coefficient against doping and temperature", "of": {"carriers": "electrons"}, "method": {"name": "Boltzmann equation at a constant relaxation time, on HSE06's bands with spin–orbit coupling, as our own script fitted them to its levels and r²SCAN's", "program": "The DFT code and BoltzTraP2 26.3.1", "known_error": "In our only tests with gaps over 1 eV in r²SCAN, on three oxides and TiCoSb, whose gaps reach 2.2 eV, it fell short of all 14 measured coefficients, typically by a third."}, "notes": ["BoltzTraP2 interpolated the bands from 68 k-points that symmetry leaves distinct, and misses further points near the edges by about 1 meV.", "Each mass is that of one parabolic band with as many electrons and the same conductivity or Seebeck coefficient.", "The values without an axis are for grains of all orientations side by side.", "While one sign of carrier conducts, the coefficient depends on how the relaxation time changes with energy, and not on its length. The second set of values has scattering in proportion to the density of states, which in doped crystals missed measurements by more, nearly always falling short, and sometimes had the wrong sign.", "The highest power factor is sought among the dopings of 10¹⁷ to 10²¹ per cm³ that give the coefficient the carriers' own sign, and leave the Fermi level within 0.5 eV of the gap.", "Doping only moves the Fermi level in the static crystal's bands, which is crude at 10²¹ per cm³. Phonon drag and polarons are left out, and whether the crystal can be so doped or so heated isn't calculated.", "The remaining notes are on the crystal's structure and ground state.", "The gap in r²SCAN is typically 20 to 30% too narrow, by our tests."], "caution": "Some of these results are doubtful; see the notes after them.", "values": {"net_doping_per_cm3": [1e+18, 1e+19, 1e+20, 1e+21], "seebeck_coefficient_microvolt_per_K": {"300 K": [-401, -211, -67, null], "600 K": [-491, -296, -122, null], "900 K": [-545, -348, -164, null]}, "seebeck_coefficient_with_scattering_by_density_of_states_microvolt_per_K": {"300 K": [-351, -167, -41, null], "600 K": [-441, -247, -83, null], "900 K": [-492, -296, -117, null]}, "seebeck_coefficient_by_axis_microvolt_per_K": {"a": {"300 K": [-401, -211, -67, null], "600 K": [-492, -296, -123, null], "900 K": [-546, -350, -166, null]}, "c": {"300 K": [-401, -210, -66, null], "600 K": [-489, -294, -120, null], "900 K": [-541, -344, -160, null]}}, "conductivity_over_relaxation_time_1e18_per_ohm_m_s": {"300 K": [0.057, 0.56, 5.4, null], "600 K": [0.055, 0.55, 5.2, null], "900 K": [0.053, 0.52, 5.0, null]}, "conductivity_over_relaxation_time_by_axis_1e18_per_ohm_m_s": {"a": {"300 K": [0.059, 0.59, 5.6, null], "600 K": [0.057, 0.57, 5.5, null], "900 K": [0.055, 0.55, 5.3, null]}, "c": {"300 K": [0.051, 0.51, 4.8, null], "600 K": [0.049, 0.49, 4.6, null], "900 K": [0.047, 0.47, 4.4, null]}}, "fermi_level_above_the_conduction_band_bottom_eV": {"300 K": [-0.05, 0.02, 0.15, null], "600 K": [-0.17, -0.04, 0.14, null], "900 K": [-0.3, -0.12, 0.11, null]}, "conductivity_mass_in_electron_masses": {"300 K": [0.5, 0.5, 0.53, null], "600 K": [0.51, 0.52, 0.54, null], "900 K": [0.54, 0.54, 0.56, null]}, "seebeck_mass_in_electron_masses": {"300 K": [0.49, 0.49, 0.49, null], "600 K": [0.49, 0.49, 0.5, null], "900 K": [0.5, 0.5, 0.5, null]}, "highest_power_factor_over_relaxation_time_1e10_W_per_m_K2_s": {"300 K": 2.9, "600 K": 7.8, "900 K": 14}, "doping_at_that_power_factor_per_cm3": {"300 K": 3e+19, "600 K": 8e+19, "900 K": 1e+20}, "seebeck_coefficient_at_that_power_factor_microvolt_per_K": {"300 K": -130, "600 K": -137, "900 K": -138}, "gap_of_these_bands_eV": 6.07}, "structure": {"cell": {"a": 5.756, "c": 22.013}, "sites": [["Rb", "6c", 0, 0, 0.1985], ["Sr", "3a", 0, 0, 0], ["Se", "6c", 0, 0, 0.3974], ["O", "6c", 0, 0, 0.323], ["O", "18h", 0.1564, 0.8436, 0.5778]], "relaxed_in": "r²SCAN", "starting_structure": "a calculated one from the Materials Cloud three-dimensional crystals database, as copied in the data set Massive Atomic Diversity"}, "ground_state": {"method": "r²SCAN", "program": "dft", "energy_above_hull_meV_per_atom": 0, "magnetic_order": "none"}, "notes_on_the_results": {"notes": ["The bands are r²SCAN's, corrected by a fit to HSE06's own levels at 35 k-points. Near the edges the fit misses a point that is left out of it by about 2 meV, on average.", "The bands have a gap of 6.07 eV, against a gap of 4.79 eV in r²SCAN with spin–orbit coupling.", "Within 0.3 eV of their bottom, the conduction bands have minima at Γ (one valley).", "A null Seebeck coefficient at one doping is where the Fermi level would lie over 0.5 eV beyond the gap, which wasn't calculated."]}, "run_times": {"this_property": ["r²SCAN+SOC single point with band energies, 5 runs (13 atoms, 49 k-points): from 6 s (bands at 4 k-points) to 17 s (bands at 44 k-points) on 16 vCPUs (AMD EPYC), summing to 48 s.", "Gaussian-process model of a hybrid's correction to the bands, 3 runs: 1 to 2 s each on 4 vCPUs (Intel Xeon), summing to 4 s.", "HSE06+SOC single point with band energies, 2 runs (13 atoms, 25 k-points, light settings): 91 s (bands at 12 k-points) and 94 s (bands at 18 k-points) on 16 vCPUs (AMD EPYC).", "BoltzTraP2, band interpolation and Boltzmann transport (13 atoms, 11 bands, 68 irreducible k-points): 5 s on 4 vCPUs (Intel Xeon).", "BoltzTraP2, band interpolation and search for valleys (13 atoms, 11 bands, 68 irreducible k-points): 2 s on 4 vCPUs (Intel Xeon).", "Together these used 63 vCPU-minutes."]}}